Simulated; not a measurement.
{"formula": "Zr3Co", "space_group": "I-42m", "property": "Bader charges", "method": {"name": "r²SCAN, with Bader's analysis of the density", "program": "our DFT code", "known_error": "In our tests on over 100 crystals, our DFT code's and VASP's mean charges of an element differed by 0.01 e in the median, and by about 0.3 e at most, in perchlorates, where our DFT code's match a calculation with all the electrons."}, "notes": ["Sites are numbered by element in the order of the structure's list, and are given only where an element's atoms differ by 0.05 e or more.", "A Bader charge is not an oxidation state: in a salt it's usually smaller, and in an alloy it also counts how the atoms share the space.", "Our own script averages the atoms' charges, and gives any maximum of the density on a bond between two like atoms of a non-metal or metalloid to those atoms.", "Electrons between the atoms, as in an electride, count as an atom's unless the density has a maximum there.", "The remaining notes are on the crystal's structure and ground state.", "r²SCAN puts the magnetic metals Cr, Fe and Co too low in energy beside many of their compounds, so one that has been made can seem unstable, most of all where that element is among its competing phases."], "caution": "The crystal's structure or ground state is in some doubt; see the notes after the results.", "structure": {"cell": {"a": 10.496, "c": 5.675}, "sites": [["Zr", "8f", 0.3582, 0, 0], ["Zr", "8i", 0.0975, 0.0975, 0.2474], ["Zr", "8i", 0.2017, 0.2017, 0.7368], ["Co", "8g", 0.2939, 0, 0.5]], "relaxed_in": "r²SCAN", "starting_structure": "a calculated one from the Alexandria database"}, "values": {"mean_charges_e": {"Zr": 0.69, "Co": -2.08}, "charges_of_unlike_sites_e": {"Zr1": 0.92, "Zr2": 0.49, "Zr3": 0.68}, "mean_basin_volumes_Å3": {"Zr": 18.6, "Co": 22.2}}, "ground_state": {"method": "r²SCAN", "program": "our DFT code", "energy_above_hull_meV_per_atom": 70, "magnetic_order": "antiferromagnetic", "kind_of_order_is_decided_in_this_method": false}, "notes_on_the_results": {"notes": ["The remaining notes are on the crystal's structure and ground state.", "Another structure of this formula, a measured one (COD 1524752) in space group Cmcm, lies 46 meV per atom below the crystal.", "The magnetic order is undecided, since the lowest states are too close to rank with confidence. DFT often gives a metal weak moments that the real one lacks, so this one's may not be real.", "In its magnetic order, a distortion strains the crystal by up to 1.9% and shifts atoms by up to 0.03 Å, which is averaged out in the structure that is given."]}, "run_times": {"this_property": ["Our DFT code, r²SCAN single point with Bader charges (32 atoms, 160 k-points, spin-polarised): 14 min on 16 vCPUs (Intel Xeon)."]}}